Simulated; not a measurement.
{"series": "the As vacancy in a stack of HfO₂ on Ga-terminated GaAs(001), by its depth at interface 1, the upper cation-terminated (001) face of GaAs under HfO₂", "what_changes": "its depth, and with it the local bonds and strain, and the potential of any built-in field, which in a glass is an accident of this small cell", "about": "These values are gathered from the members' own records, and the series may have further members that aren't given here. A pair of members is compared in the methods that have both. The methods disagree on it if two put it in opposite orders, each by more than any stated margin, and it's otherwise too close to tell if one is within that margin. Signs are counted likewise. A percentage is null where the mean size is within the margin. Agreement between methods doesn't show that they're right.", "quantities": [{"quantity": "the level +3/+2, in eV over the valence edge of GaAs", "methods_and_checks": ["Plane-wave PAW DFT, with waves that fade out about a cutoff of 510 eV and end at 561, the one k-point (¼, ¼, ¼) and 0.01 eV of Gaussian smearing. The meta-GGA r²SCAN and the screened hybrid HSE06 each relaxed all the atoms, at a fixed lattice. Each cell is a periodic stack of 200 to 350 atoms or so, and a charge's images are corrected for in a model of layered dielectrics. Each charge has the lowest form that a search found near that site with the charge kept at the defect. Where a level lies outside the stack's gap, one of its charges is only metastable, and may lie several eV over a form that gives its carrier to the bands. A layer's band edges are calculated apart, in the same functional on a k-mesh, and lined up by the potential at its inner atoms. They are the bulk material's, and lack a thin layer's confinement, though a monolayer's are those of the lone sheet. A crystal's have r²SCAN's shift from spin–orbit coupling, which nothing else has, and a glass's lie in the tails of its bands. Against 10 measured levels of dangling bonds at Si and SiC under SiO₂, HSE06 was 0.58 eV off on average (28% of the gap). That failed our check, as it did no better between like cases than predicting no change. On Si its +1/0 levels were on average 0.31 eV too low (28%), and its 0/−1 levels 0.13 eV too high (12%). On SiC those of a C adatom over a second-layer C, which may not be the measured centre, were 2.01 eV too high (62%). Against 46 measured levels of main-group defects in bulk crystals, placed in the middle of such stacks' channels, HSE06 gave a value for 43, and was 0.13 eV off on average (7% of the gap). That missed our marks, but beat predicting no change between like cases. Against 24 measured levels of transition metals placed likewise, HSE06 was 0.18 eV off on average (13% of the gap). That passed our check. Against 9 measured levels in insulators, which are less surely assigned, HSE06 gave a value for 7, and was 0.54 eV off on average (8% of the insulator's calculated gap), mostly too low. That missed our marks, but beat predicting no change between like cases. Against 36 measured valence offsets at insulators, HSE06 was 0.73 eV off on average (36% of their size), mostly too low. That missed our marks, but beat predicting no change between like cases. HSE06's isotropic hyperfine couplings were a median of 22% from 9 measured ones. That missed our marks, but beat predicting no change between like cases."], "members": [{"member": "7.6 Å into the GaAs from interface 1, the upper cation-terminated (001) face of GaAs under HfO₂ (at As41, which was bonded to four Ga)", "note": "In HSE06 these two charges are never the lowest together. In HSE06's charge −3 a neighbouring Ga has moved into the vacant site and left its own, which makes another defect. So a level between such a charge and another joins two different defects. In HSE06 these atoms have left their sites in the clean stack, by up to 1.5 Å: in charge −2, Ga50. The energies and levels of such a charge include that rearrangement. In charge −2 the atoms ended in different forms in HSE06 and r²SCAN, so part of their difference is one of structure.", "HSE06": -0.01, "HISS": 0.18, "TASK": -0.2, "r²SCAN": -0.25}, {"member": "4.7 Å into the GaAs from interface 1, the upper cation-terminated (001) face of GaAs under HfO₂ (at As58, which was bonded to four Ga)", "note": "In HSE06 these two charges are never the lowest together. In HSE06's charge −2 and −3 a neighbouring Ga has moved into the vacant site and left its own, which makes another defect. So a level between such a charge and another joins two different defects. In charge −2 the atoms ended in different forms in HSE06 and r²SCAN, so part of their difference is one of structure. A cell of twice the area moves HSE06's energy of charge −1 by +0.27 eV and −2 by +0.19 eV, so the values aren't converged to better than that.", "HSE06": -0.02, "HISS": 0.15, "TASK": -0.24, "r²SCAN": -0.26}, {"member": "1.8 Å into the GaAs from interface 1, the upper cation-terminated (001) face of GaAs under HfO₂ (at As73, which was bonded to four Ga)", "note": "In HSE06 these two charges are never the lowest together. In HSE06's charge −2, −3 and −4 a neighbouring Ga has moved into the vacant site and left its own, which makes another defect. So a level between such a charge and another joins two different defects. A cell of twice the area moves HSE06's energy of charge −3 by +0.39 eV, so the values aren't converged to better than that.", "HISS": 0.54, "TASK": 0.06, "r²SCAN": 0.11}]}, {"quantity": "the level +3/+1, in eV over the valence edge of GaAs", "methods_and_checks": ["Plane-wave PAW DFT, with waves that fade out about a cutoff of 510 eV and end at 561, the one k-point (¼, ¼, ¼) and 0.01 eV of Gaussian smearing. The meta-GGA r²SCAN and the screened hybrid HSE06 each relaxed all the atoms, at a fixed lattice. Each cell is a periodic stack of 200 to 350 atoms or so, and a charge's images are corrected for in a model of layered dielectrics. Each charge has the lowest form that a search found near that site with the charge kept at the defect. Where a level lies outside the stack's gap, one of its charges is only metastable, and may lie several eV over a form that gives its carrier to the bands. A layer's band edges are calculated apart, in the same functional on a k-mesh, and lined up by the potential at its inner atoms. They are the bulk material's, and lack a thin layer's confinement, though a monolayer's are those of the lone sheet. A crystal's have r²SCAN's shift from spin–orbit coupling, which nothing else has, and a glass's lie in the tails of its bands. Against 10 measured levels of dangling bonds at Si and SiC under SiO₂, HSE06 was 0.58 eV off on average (28% of the gap). That failed our check, as it did no better between like cases than predicting no change. On Si its +1/0 levels were on average 0.31 eV too low (28%), and its 0/−1 levels 0.13 eV too high (12%). On SiC those of a C adatom over a second-layer C, which may not be the measured centre, were 2.01 eV too high (62%). Against 46 measured levels of main-group defects in bulk crystals, placed in the middle of such stacks' channels, HSE06 gave a value for 43, and was 0.13 eV off on average (7% of the gap). That missed our marks, but beat predicting no change between like cases. Against 24 measured levels of transition metals placed likewise, HSE06 was 0.18 eV off on average (13% of the gap). That passed our check. Against 9 measured levels in insulators, which are less surely assigned, HSE06 gave a value for 7, and was 0.54 eV off on average (8% of the insulator's calculated gap), mostly too low. That missed our marks, but beat predicting no change between like cases. Against 36 measured valence offsets at insulators, HSE06 was 0.73 eV off on average (36% of their size), mostly too low. That missed our marks, but beat predicting no change between like cases. HSE06's isotropic hyperfine couplings were a median of 22% from 9 measured ones. That missed our marks, but beat predicting no change between like cases."], "members": [{"member": "7.6 Å into the GaAs from interface 1, the upper cation-terminated (001) face of GaAs under HfO₂ (at As41, which was bonded to four Ga)", "note": "In HSE06's charge −3 a neighbouring Ga has moved into the vacant site and left its own, which makes another defect. So a level between such a charge and another joins two different defects. In HSE06 these atoms have left their sites in the clean stack, by up to 1.5 Å: in charge −2, Ga50. The energies and levels of such a charge include that rearrangement. In charge −2 the atoms ended in different forms in HSE06 and r²SCAN, so part of their difference is one of structure.", "HSE06": -0.23, "HISS": 0.01, "TASK": -0.47, "r²SCAN": -0.43}, {"member": "4.7 Å into the GaAs from interface 1, the upper cation-terminated (001) face of GaAs under HfO₂ (at As58, which was bonded to four Ga)", "note": "In HSE06's charge −2 and −3 a neighbouring Ga has moved into the vacant site and left its own, which makes another defect. So a level between such a charge and another joins two different defects. In charge −2 the atoms ended in different forms in HSE06 and r²SCAN, so part of their difference is one of structure. A cell of twice the area moves HSE06's energy of charge −1 by +0.27 eV and −2 by +0.19 eV, so the values aren't converged to better than that.", "HSE06": -0.19, "HISS": 0.05, "r²SCAN": -0.38}, {"member": "1.8 Å into the GaAs from interface 1, the upper cation-terminated (001) face of GaAs under HfO₂ (at As73, which was bonded to four Ga)", "note": "In HSE06's charge −2, −3 and −4 a neighbouring Ga has moved into the vacant site and left its own, which makes another defect. So a level between such a charge and another joins two different defects. A cell of twice the area moves HSE06's energy of charge −3 by +0.39 eV, so the values aren't converged to better than that.", "HSE06": 0.06, "HISS": 0.31, "TASK": -0.18, "r²SCAN": -0.14}]}, {"quantity": "the level +2/+1, in eV over the valence edge of GaAs", "methods_and_checks": ["Plane-wave PAW DFT, with waves that fade out about a cutoff of 510 eV and end at 561, the one k-point (¼, ¼, ¼) and 0.01 eV of Gaussian smearing. The meta-GGA r²SCAN and the screened hybrid HSE06 each relaxed all the atoms, at a fixed lattice. Each cell is a periodic stack of 200 to 350 atoms or so, and a charge's images are corrected for in a model of layered dielectrics. Each charge has the lowest form that a search found near that site with the charge kept at the defect. Where a level lies outside the stack's gap, one of its charges is only metastable, and may lie several eV over a form that gives its carrier to the bands. A layer's band edges are calculated apart, in the same functional on a k-mesh, and lined up by the potential at its inner atoms. They are the bulk material's, and lack a thin layer's confinement, though a monolayer's are those of the lone sheet. A crystal's have r²SCAN's shift from spin–orbit coupling, which nothing else has, and a glass's lie in the tails of its bands. Against 10 measured levels of dangling bonds at Si and SiC under SiO₂, HSE06 was 0.58 eV off on average (28% of the gap). That failed our check, as it did no better between like cases than predicting no change. On Si its +1/0 levels were on average 0.31 eV too low (28%), and its 0/−1 levels 0.13 eV too high (12%). On SiC those of a C adatom over a second-layer C, which may not be the measured centre, were 2.01 eV too high (62%). Against 46 measured levels of main-group defects in bulk crystals, placed in the middle of such stacks' channels, HSE06 gave a value for 43, and was 0.13 eV off on average (7% of the gap). That missed our marks, but beat predicting no change between like cases. Against 24 measured levels of transition metals placed likewise, HSE06 was 0.18 eV off on average (13% of the gap). That passed our check. Against 9 measured levels in insulators, which are less surely assigned, HSE06 gave a value for 7, and was 0.54 eV off on average (8% of the insulator's calculated gap), mostly too low. That missed our marks, but beat predicting no change between like cases. Against 36 measured valence offsets at insulators, HSE06 was 0.73 eV off on average (36% of their size), mostly too low. That missed our marks, but beat predicting no change between like cases. HSE06's isotropic hyperfine couplings were a median of 22% from 9 measured ones. That missed our marks, but beat predicting no change between like cases."], "members": [{"member": "7.6 Å into the GaAs from interface 1, the upper cation-terminated (001) face of GaAs under HfO₂ (at As41, which was bonded to four Ga)", "note": "In HSE06 these two charges are never the lowest together. In HSE06's charge −3 a neighbouring Ga has moved into the vacant site and left its own, which makes another defect. So a level between such a charge and another joins two different defects. In HSE06 these atoms have left their sites in the clean stack, by up to 1.5 Å: in charge −2, Ga50. The energies and levels of such a charge include that rearrangement. In charge −2 the atoms ended in different forms in HSE06 and r²SCAN, so part of their difference is one of structure.", "HSE06": -0.45, "HISS": -0.16, "TASK": -0.74, "r²SCAN": -0.61}, {"member": "4.7 Å into the GaAs from interface 1, the upper cation-terminated (001) face of GaAs under HfO₂ (at As58, which was bonded to four Ga)", "note": "In HSE06 these two charges are never the lowest together. In HSE06's charge −2 and −3 a neighbouring Ga has moved into the vacant site and left its own, which makes another defect. So a level between such a charge and another joins two different defects. In charge −2 the atoms ended in different forms in HSE06 and r²SCAN, so part of their difference is one of structure. A cell of twice the area moves HSE06's energy of charge −1 by +0.27 eV and −2 by +0.19 eV, so the values aren't converged to better than that.", "HISS": -0.05, "TASK": -0.61, "r²SCAN": -0.5}, {"member": "1.8 Å into the GaAs from interface 1, the upper cation-terminated (001) face of GaAs under HfO₂ (at As73, which was bonded to four Ga)", "note": "In HSE06 these two charges are never the lowest together. In HSE06's charge −2, −3 and −4 a neighbouring Ga has moved into the vacant site and left its own, which makes another defect. So a level between such a charge and another joins two different defects. A cell of twice the area moves HSE06's energy of charge −3 by +0.39 eV, so the values aren't converged to better than that.", "HSE06": -0.24, "HISS": 0.08, "TASK": -0.43, "r²SCAN": -0.4}]}, {"quantity": "the level +1/0, in eV over the valence edge of GaAs", "methods_and_checks": ["Plane-wave PAW DFT, with waves that fade out about a cutoff of 510 eV and end at 561, the one k-point (¼, ¼, ¼) and 0.01 eV of Gaussian smearing. The meta-GGA r²SCAN and the screened hybrid HSE06 each relaxed all the atoms, at a fixed lattice. Each cell is a periodic stack of 200 to 350 atoms or so, and a charge's images are corrected for in a model of layered dielectrics. Each charge has the lowest form that a search found near that site with the charge kept at the defect. Where a level lies outside the stack's gap, one of its charges is only metastable, and may lie several eV over a form that gives its carrier to the bands. A layer's band edges are calculated apart, in the same functional on a k-mesh, and lined up by the potential at its inner atoms. They are the bulk material's, and lack a thin layer's confinement, though a monolayer's are those of the lone sheet. A crystal's have r²SCAN's shift from spin–orbit coupling, which nothing else has, and a glass's lie in the tails of its bands. Against 10 measured levels of dangling bonds at Si and SiC under SiO₂, HSE06 was 0.58 eV off on average (28% of the gap). That failed our check, as it did no better between like cases than predicting no change. On Si its +1/0 levels were on average 0.31 eV too low (28%), and its 0/−1 levels 0.13 eV too high (12%). On SiC those of a C adatom over a second-layer C, which may not be the measured centre, were 2.01 eV too high (62%). Against 46 measured levels of main-group defects in bulk crystals, placed in the middle of such stacks' channels, HSE06 gave a value for 43, and was 0.13 eV off on average (7% of the gap). That missed our marks, but beat predicting no change between like cases. Against 24 measured levels of transition metals placed likewise, HSE06 was 0.18 eV off on average (13% of the gap). That passed our check. Against 9 measured levels in insulators, which are less surely assigned, HSE06 gave a value for 7, and was 0.54 eV off on average (8% of the insulator's calculated gap), mostly too low. That missed our marks, but beat predicting no change between like cases. Against 36 measured valence offsets at insulators, HSE06 was 0.73 eV off on average (36% of their size), mostly too low. That missed our marks, but beat predicting no change between like cases. HSE06's isotropic hyperfine couplings were a median of 22% from 9 measured ones. That missed our marks, but beat predicting no change between like cases."], "members": [{"member": "7.6 Å into the GaAs from interface 1, the upper cation-terminated (001) face of GaAs under HfO₂ (at As41, which was bonded to four Ga)", "note": "In HSE06 these two charges are never the lowest together. In HSE06's charge −3 a neighbouring Ga has moved into the vacant site and left its own, which makes another defect. So a level between such a charge and another joins two different defects. In HSE06 these atoms have left their sites in the clean stack, by up to 1.5 Å: in charge −2, Ga50. The energies and levels of such a charge include that rearrangement. In charge −2 the atoms ended in different forms in HSE06 and r²SCAN, so part of their difference is one of structure.", "HSE06": 0.67, "HISS": 0.93, "TASK": 0.56, "r²SCAN": 0.41}, {"member": "4.7 Å into the GaAs from interface 1, the upper cation-terminated (001) face of GaAs under HfO₂ (at As58, which was bonded to four Ga)", "note": "In HSE06 these two charges are never the lowest together. In HSE06's charge −2 and −3 a neighbouring Ga has moved into the vacant site and left its own, which makes another defect. So a level between such a charge and another joins two different defects. In charge −2 the atoms ended in different forms in HSE06 and r²SCAN, so part of their difference is one of structure. A cell of twice the area moves HSE06's energy of charge −1 by +0.27 eV and −2 by +0.19 eV, so the values aren't converged to better than that.", "HSE06": 0.7, "HISS": 0.96, "TASK": 0.58, "r²SCAN": 0.45}, {"member": "1.8 Å into the GaAs from interface 1, the upper cation-terminated (001) face of GaAs under HfO₂ (at As73, which was bonded to four Ga)", "note": "In HSE06's charge −2, −3 and −4 a neighbouring Ga has moved into the vacant site and left its own, which makes another defect. So a level between such a charge and another joins two different defects. A cell of twice the area moves HSE06's energy of charge −3 by +0.39 eV, so the values aren't converged to better than that.", "HSE06": 0.85, "HISS": 1.16, "r²SCAN": 0.58}]}, {"quantity": "the level +1/−1, in eV over the valence edge of GaAs", "methods_and_checks": ["Plane-wave PAW DFT, with waves that fade out about a cutoff of 510 eV and end at 561, the one k-point (¼, ¼, ¼) and 0.01 eV of Gaussian smearing. The meta-GGA r²SCAN and the screened hybrid HSE06 each relaxed all the atoms, at a fixed lattice. Each cell is a periodic stack of 200 to 350 atoms or so, and a charge's images are corrected for in a model of layered dielectrics. Each charge has the lowest form that a search found near that site with the charge kept at the defect. Where a level lies outside the stack's gap, one of its charges is only metastable, and may lie several eV over a form that gives its carrier to the bands. A layer's band edges are calculated apart, in the same functional on a k-mesh, and lined up by the potential at its inner atoms. They are the bulk material's, and lack a thin layer's confinement, though a monolayer's are those of the lone sheet. A crystal's have r²SCAN's shift from spin–orbit coupling, which nothing else has, and a glass's lie in the tails of its bands. Against 10 measured levels of dangling bonds at Si and SiC under SiO₂, HSE06 was 0.58 eV off on average (28% of the gap). That failed our check, as it did no better between like cases than predicting no change. On Si its +1/0 levels were on average 0.31 eV too low (28%), and its 0/−1 levels 0.13 eV too high (12%). On SiC those of a C adatom over a second-layer C, which may not be the measured centre, were 2.01 eV too high (62%). Against 46 measured levels of main-group defects in bulk crystals, placed in the middle of such stacks' channels, HSE06 gave a value for 43, and was 0.13 eV off on average (7% of the gap). That missed our marks, but beat predicting no change between like cases. Against 24 measured levels of transition metals placed likewise, HSE06 was 0.18 eV off on average (13% of the gap). That passed our check. Against 9 measured levels in insulators, which are less surely assigned, HSE06 gave a value for 7, and was 0.54 eV off on average (8% of the insulator's calculated gap), mostly too low. That missed our marks, but beat predicting no change between like cases. Against 36 measured valence offsets at insulators, HSE06 was 0.73 eV off on average (36% of their size), mostly too low. That missed our marks, but beat predicting no change between like cases. HSE06's isotropic hyperfine couplings were a median of 22% from 9 measured ones. That missed our marks, but beat predicting no change between like cases."], "members": [{"member": "7.6 Å into the GaAs from interface 1, the upper cation-terminated (001) face of GaAs under HfO₂ (at As41, which was bonded to four Ga)", "note": "In HSE06's charge −3 a neighbouring Ga has moved into the vacant site and left its own, which makes another defect. So a level between such a charge and another joins two different defects. In HSE06 these atoms have left their sites in the clean stack, by up to 1.5 Å: in charge −2, Ga50. The energies and levels of such a charge include that rearrangement. In charge −2 the atoms ended in different forms in HSE06 and r²SCAN, so part of their difference is one of structure.", "HSE06": 0.6, "HISS": 0.9, "TASK": 0.49, "r²SCAN": 0.38}, {"member": "4.7 Å into the GaAs from interface 1, the upper cation-terminated (001) face of GaAs under HfO₂ (at As58, which was bonded to four Ga)", "note": "In HSE06's charge −2 and −3 a neighbouring Ga has moved into the vacant site and left its own, which makes another defect. So a level between such a charge and another joins two different defects. In charge −2 the atoms ended in different forms in HSE06 and r²SCAN, so part of their difference is one of structure. A cell of twice the area moves HSE06's energy of charge −1 by +0.27 eV and −2 by +0.19 eV, so the values aren't converged to better than that.", "HSE06": 0.69, "HISS": 0.95, "TASK": 0.62, "r²SCAN": 0.45}], "agreement": {"margin": 0.05, "HISS against HSE06": {"on_each_member's_sign": {"agree": 2, "disagree": 0}, "on_each_pair's_order": {"agree": 0, "disagree": 0, "too_close_to_tell": 1}, "mean_difference": 0.28, "mean_absolute_difference_as_percent_of_the_mean_size": 43.4, "mean_absolute_difference_in_changes_between_members_as_percent_of_their_mean_size": 44.4}, "TASK against HSE06": {"on_each_member's_sign": {"agree": 2, "disagree": 0}, "on_each_pair's_order": {"agree": 1, "disagree": 0}, "mean_difference": -0.09, "mean_absolute_difference_as_percent_of_the_mean_size": 14.0, "mean_absolute_difference_in_changes_between_members_as_percent_of_their_mean_size": 44.4}, "r²SCAN against HSE06": {"on_each_member's_sign": {"agree": 2, "disagree": 0}, "on_each_pair's_order": {"agree": 1, "disagree": 0}, "mean_difference": -0.23, "mean_absolute_difference_as_percent_of_the_mean_size": 35.7, "mean_absolute_difference_in_changes_between_members_as_percent_of_their_mean_size": 22.2}}}, {"quantity": "the level 0/−1, in eV over the valence edge of GaAs", "methods_and_checks": ["Plane-wave PAW DFT, with waves that fade out about a cutoff of 510 eV and end at 561, the one k-point (¼, ¼, ¼) and 0.01 eV of Gaussian smearing. The meta-GGA r²SCAN and the screened hybrid HSE06 each relaxed all the atoms, at a fixed lattice. Each cell is a periodic stack of 200 to 350 atoms or so, and a charge's images are corrected for in a model of layered dielectrics. Each charge has the lowest form that a search found near that site with the charge kept at the defect. Where a level lies outside the stack's gap, one of its charges is only metastable, and may lie several eV over a form that gives its carrier to the bands. A layer's band edges are calculated apart, in the same functional on a k-mesh, and lined up by the potential at its inner atoms. They are the bulk material's, and lack a thin layer's confinement, though a monolayer's are those of the lone sheet. A crystal's have r²SCAN's shift from spin–orbit coupling, which nothing else has, and a glass's lie in the tails of its bands. Against 10 measured levels of dangling bonds at Si and SiC under SiO₂, HSE06 was 0.58 eV off on average (28% of the gap). That failed our check, as it did no better between like cases than predicting no change. On Si its +1/0 levels were on average 0.31 eV too low (28%), and its 0/−1 levels 0.13 eV too high (12%). On SiC those of a C adatom over a second-layer C, which may not be the measured centre, were 2.01 eV too high (62%). Against 46 measured levels of main-group defects in bulk crystals, placed in the middle of such stacks' channels, HSE06 gave a value for 43, and was 0.13 eV off on average (7% of the gap). That missed our marks, but beat predicting no change between like cases. Against 24 measured levels of transition metals placed likewise, HSE06 was 0.18 eV off on average (13% of the gap). That passed our check. Against 9 measured levels in insulators, which are less surely assigned, HSE06 gave a value for 7, and was 0.54 eV off on average (8% of the insulator's calculated gap), mostly too low. That missed our marks, but beat predicting no change between like cases. Against 36 measured valence offsets at insulators, HSE06 was 0.73 eV off on average (36% of their size), mostly too low. That missed our marks, but beat predicting no change between like cases. HSE06's isotropic hyperfine couplings were a median of 22% from 9 measured ones. That missed our marks, but beat predicting no change between like cases."], "members": [{"member": "7.6 Å into the GaAs from interface 1, the upper cation-terminated (001) face of GaAs under HfO₂ (at As41, which was bonded to four Ga)", "note": "In HSE06 these two charges are never the lowest together. In HSE06's charge −3 a neighbouring Ga has moved into the vacant site and left its own, which makes another defect. So a level between such a charge and another joins two different defects. In HSE06 these atoms have left their sites in the clean stack, by up to 1.5 Å: in charge −2, Ga50. The energies and levels of such a charge include that rearrangement. In charge −2 the atoms ended in different forms in HSE06 and r²SCAN, so part of their difference is one of structure."}, {"member": "4.7 Å into the GaAs from interface 1, the upper cation-terminated (001) face of GaAs under HfO₂ (at As58, which was bonded to four Ga)", "note": "In HSE06 these two charges are never the lowest together. In HSE06's charge −2 and −3 a neighbouring Ga has moved into the vacant site and left its own, which makes another defect. So a level between such a charge and another joins two different defects. In charge −2 the atoms ended in different forms in HSE06 and r²SCAN, so part of their difference is one of structure. A cell of twice the area moves HSE06's energy of charge −1 by +0.27 eV and −2 by +0.19 eV, so the values aren't converged to better than that.", "HSE06": 0.68, "HISS": 0.94, "r²SCAN": 0.45}, {"member": "1.8 Å into the GaAs from interface 1, the upper cation-terminated (001) face of GaAs under HfO₂ (at As73, which was bonded to four Ga)", "note": "In HSE06's charge −2, −3 and −4 a neighbouring Ga has moved into the vacant site and left its own, which makes another defect. So a level between such a charge and another joins two different defects. A cell of twice the area moves HSE06's energy of charge −3 by +0.39 eV, so the values aren't converged to better than that.", "HSE06": 1.04, "HISS": 1.33, "TASK": 1.06, "r²SCAN": 0.82}]}, {"quantity": "the level −1/−2, in eV over the valence edge of GaAs", "methods_and_checks": ["Plane-wave PAW DFT, with waves that fade out about a cutoff of 510 eV and end at 561, the one k-point (¼, ¼, ¼) and 0.01 eV of Gaussian smearing. The meta-GGA r²SCAN and the screened hybrid HSE06 each relaxed all the atoms, at a fixed lattice. Each cell is a periodic stack of 200 to 350 atoms or so, and a charge's images are corrected for in a model of layered dielectrics. Each charge has the lowest form that a search found near that site with the charge kept at the defect. Where a level lies outside the stack's gap, one of its charges is only metastable, and may lie several eV over a form that gives its carrier to the bands. A layer's band edges are calculated apart, in the same functional on a k-mesh, and lined up by the potential at its inner atoms. They are the bulk material's, and lack a thin layer's confinement, though a monolayer's are those of the lone sheet. A crystal's have r²SCAN's shift from spin–orbit coupling, which nothing else has, and a glass's lie in the tails of its bands. Against 10 measured levels of dangling bonds at Si and SiC under SiO₂, HSE06 was 0.58 eV off on average (28% of the gap). That failed our check, as it did no better between like cases than predicting no change. On Si its +1/0 levels were on average 0.31 eV too low (28%), and its 0/−1 levels 0.13 eV too high (12%). On SiC those of a C adatom over a second-layer C, which may not be the measured centre, were 2.01 eV too high (62%). Against 46 measured levels of main-group defects in bulk crystals, placed in the middle of such stacks' channels, HSE06 gave a value for 43, and was 0.13 eV off on average (7% of the gap). That missed our marks, but beat predicting no change between like cases. Against 24 measured levels of transition metals placed likewise, HSE06 was 0.18 eV off on average (13% of the gap). That passed our check. Against 9 measured levels in insulators, which are less surely assigned, HSE06 gave a value for 7, and was 0.54 eV off on average (8% of the insulator's calculated gap), mostly too low. That missed our marks, but beat predicting no change between like cases. Against 36 measured valence offsets at insulators, HSE06 was 0.73 eV off on average (36% of their size), mostly too low. That missed our marks, but beat predicting no change between like cases. HSE06's isotropic hyperfine couplings were a median of 22% from 9 measured ones. That missed our marks, but beat predicting no change between like cases."], "members": [{"member": "7.6 Å into the GaAs from interface 1, the upper cation-terminated (001) face of GaAs under HfO₂ (at As41, which was bonded to four Ga)", "note": "In HSE06 these two charges are never the lowest together. In HSE06's charge −3 a neighbouring Ga has moved into the vacant site and left its own, which makes another defect. So a level between such a charge and another joins two different defects. In HSE06 these atoms have left their sites in the clean stack, by up to 1.5 Å: in charge −2, Ga50. The energies and levels of such a charge include that rearrangement. In charge −2 the atoms ended in different forms in HSE06 and r²SCAN, so part of their difference is one of structure."}, {"member": "4.7 Å into the GaAs from interface 1, the upper cation-terminated (001) face of GaAs under HfO₂ (at As58, which was bonded to four Ga)", "note": "In HSE06 these two charges are never the lowest together. In HSE06's charge −2 and −3 a neighbouring Ga has moved into the vacant site and left its own, which makes another defect. So a level between such a charge and another joins two different defects. In charge −2 the atoms ended in different forms in HSE06 and r²SCAN, so part of their difference is one of structure. A cell of twice the area moves HSE06's energy of charge −1 by +0.27 eV and −2 by +0.19 eV, so the values aren't converged to better than that.", "HSE06": 1.25, "TASK": 1.18, "r²SCAN": 0.89}, {"member": "1.8 Å into the GaAs from interface 1, the upper cation-terminated (001) face of GaAs under HfO₂ (at As73, which was bonded to four Ga)", "note": "In HSE06 these two charges are never the lowest together. In HSE06's charge −2, −3 and −4 a neighbouring Ga has moved into the vacant site and left its own, which makes another defect. So a level between such a charge and another joins two different defects. A cell of twice the area moves HSE06's energy of charge −3 by +0.39 eV, so the values aren't converged to better than that.", "HSE06": 1.72, "HISS": 1.86, "TASK": 1.51, "r²SCAN": 1.29}]}, {"quantity": "the level −1/−3, in eV over the valence edge of GaAs", "methods_and_checks": ["Plane-wave PAW DFT, with waves that fade out about a cutoff of 510 eV and end at 561, the one k-point (¼, ¼, ¼) and 0.01 eV of Gaussian smearing. The meta-GGA r²SCAN and the screened hybrid HSE06 each relaxed all the atoms, at a fixed lattice. Each cell is a periodic stack of 200 to 350 atoms or so, and a charge's images are corrected for in a model of layered dielectrics. Each charge has the lowest form that a search found near that site with the charge kept at the defect. Where a level lies outside the stack's gap, one of its charges is only metastable, and may lie several eV over a form that gives its carrier to the bands. A layer's band edges are calculated apart, in the same functional on a k-mesh, and lined up by the potential at its inner atoms. They are the bulk material's, and lack a thin layer's confinement, though a monolayer's are those of the lone sheet. A crystal's have r²SCAN's shift from spin–orbit coupling, which nothing else has, and a glass's lie in the tails of its bands. Against 10 measured levels of dangling bonds at Si and SiC under SiO₂, HSE06 was 0.58 eV off on average (28% of the gap). That failed our check, as it did no better between like cases than predicting no change. On Si its +1/0 levels were on average 0.31 eV too low (28%), and its 0/−1 levels 0.13 eV too high (12%). On SiC those of a C adatom over a second-layer C, which may not be the measured centre, were 2.01 eV too high (62%). Against 46 measured levels of main-group defects in bulk crystals, placed in the middle of such stacks' channels, HSE06 gave a value for 43, and was 0.13 eV off on average (7% of the gap). That missed our marks, but beat predicting no change between like cases. Against 24 measured levels of transition metals placed likewise, HSE06 was 0.18 eV off on average (13% of the gap). That passed our check. Against 9 measured levels in insulators, which are less surely assigned, HSE06 gave a value for 7, and was 0.54 eV off on average (8% of the insulator's calculated gap), mostly too low. That missed our marks, but beat predicting no change between like cases. Against 36 measured valence offsets at insulators, HSE06 was 0.73 eV off on average (36% of their size), mostly too low. That missed our marks, but beat predicting no change between like cases. HSE06's isotropic hyperfine couplings were a median of 22% from 9 measured ones. That missed our marks, but beat predicting no change between like cases."], "members": [{"member": "7.6 Å into the GaAs from interface 1, the upper cation-terminated (001) face of GaAs under HfO₂ (at As41, which was bonded to four Ga)", "note": "In HSE06's charge −3 a neighbouring Ga has moved into the vacant site and left its own, which makes another defect. So a level between such a charge and another joins two different defects. In HSE06 these atoms have left their sites in the clean stack, by up to 1.5 Å: in charge −2, Ga50. The energies and levels of such a charge include that rearrangement. In charge −2 the atoms ended in different forms in HSE06 and r²SCAN, so part of their difference is one of structure.", "HSE06": 1.16, "HISS": 1.27, "TASK": 1.12, "r²SCAN": 0.84}, {"member": "4.7 Å into the GaAs from interface 1, the upper cation-terminated (001) face of GaAs under HfO₂ (at As58, which was bonded to four Ga)", "note": "In HSE06's charge −2 and −3 a neighbouring Ga has moved into the vacant site and left its own, which makes another defect. So a level between such a charge and another joins two different defects. In charge −2 the atoms ended in different forms in HSE06 and r²SCAN, so part of their difference is one of structure. A cell of twice the area moves HSE06's energy of charge −1 by +0.27 eV and −2 by +0.19 eV, so the values aren't converged to better than that.", "HSE06": 1.04, "HISS": 1.19, "TASK": 0.91, "r²SCAN": 0.73}, {"member": "1.8 Å into the GaAs from interface 1, the upper cation-terminated (001) face of GaAs under HfO₂ (at As73, which was bonded to four Ga)", "note": "In HSE06's charge −2, −3 and −4 a neighbouring Ga has moved into the vacant site and left its own, which makes another defect. So a level between such a charge and another joins two different defects. A cell of twice the area moves HSE06's energy of charge −3 by +0.39 eV, so the values aren't converged to better than that.", "HISS": 1.14, "TASK": 0.79, "r²SCAN": 0.76}]}, {"quantity": "the level −2/−3, in eV over the valence edge of GaAs", "methods_and_checks": ["Plane-wave PAW DFT, with waves that fade out about a cutoff of 510 eV and end at 561, the one k-point (¼, ¼, ¼) and 0.01 eV of Gaussian smearing. The meta-GGA r²SCAN and the screened hybrid HSE06 each relaxed all the atoms, at a fixed lattice. Each cell is a periodic stack of 200 to 350 atoms or so, and a charge's images are corrected for in a model of layered dielectrics. Each charge has the lowest form that a search found near that site with the charge kept at the defect. Where a level lies outside the stack's gap, one of its charges is only metastable, and may lie several eV over a form that gives its carrier to the bands. A layer's band edges are calculated apart, in the same functional on a k-mesh, and lined up by the potential at its inner atoms. They are the bulk material's, and lack a thin layer's confinement, though a monolayer's are those of the lone sheet. A crystal's have r²SCAN's shift from spin–orbit coupling, which nothing else has, and a glass's lie in the tails of its bands. Against 10 measured levels of dangling bonds at Si and SiC under SiO₂, HSE06 was 0.58 eV off on average (28% of the gap). That failed our check, as it did no better between like cases than predicting no change. On Si its +1/0 levels were on average 0.31 eV too low (28%), and its 0/−1 levels 0.13 eV too high (12%). On SiC those of a C adatom over a second-layer C, which may not be the measured centre, were 2.01 eV too high (62%). Against 46 measured levels of main-group defects in bulk crystals, placed in the middle of such stacks' channels, HSE06 gave a value for 43, and was 0.13 eV off on average (7% of the gap). That missed our marks, but beat predicting no change between like cases. Against 24 measured levels of transition metals placed likewise, HSE06 was 0.18 eV off on average (13% of the gap). That passed our check. Against 9 measured levels in insulators, which are less surely assigned, HSE06 gave a value for 7, and was 0.54 eV off on average (8% of the insulator's calculated gap), mostly too low. That missed our marks, but beat predicting no change between like cases. Against 36 measured valence offsets at insulators, HSE06 was 0.73 eV off on average (36% of their size), mostly too low. That missed our marks, but beat predicting no change between like cases. HSE06's isotropic hyperfine couplings were a median of 22% from 9 measured ones. That missed our marks, but beat predicting no change between like cases."], "members": [{"member": "7.6 Å into the GaAs from interface 1, the upper cation-terminated (001) face of GaAs under HfO₂ (at As41, which was bonded to four Ga)", "note": "In HSE06 these two charges are never the lowest together. In HSE06's charge −3 a neighbouring Ga has moved into the vacant site and left its own, which makes another defect. So a level between such a charge and another joins two different defects. In HSE06 these atoms have left their sites in the clean stack, by up to 1.5 Å: in charge −2, Ga50. The energies and levels of such a charge include that rearrangement. In charge −2 the atoms ended in different forms in HSE06 and r²SCAN, so part of their difference is one of structure.", "HSE06": 0.89, "HISS": 0.9, "TASK": 0.74, "r²SCAN": 0.62}, {"member": "4.7 Å into the GaAs from interface 1, the upper cation-terminated (001) face of GaAs under HfO₂ (at As58, which was bonded to four Ga)", "note": "In HSE06 these two charges are never the lowest together. In HSE06's charge −2 and −3 a neighbouring Ga has moved into the vacant site and left its own, which makes another defect. So a level between such a charge and another joins two different defects. In charge −2 the atoms ended in different forms in HSE06 and r²SCAN, so part of their difference is one of structure. A cell of twice the area moves HSE06's energy of charge −1 by +0.27 eV and −2 by +0.19 eV, so the values aren't converged to better than that.", "HSE06": 0.83, "HISS": 0.88, "TASK": 0.63, "r²SCAN": 0.56}, {"member": "1.8 Å into the GaAs from interface 1, the upper cation-terminated (001) face of GaAs under HfO₂ (at As73, which was bonded to four Ga)", "note": "In HSE06 these two charges are never the lowest together. In HSE06's charge −2, −3 and −4 a neighbouring Ga has moved into the vacant site and left its own, which makes another defect. So a level between such a charge and another joins two different defects. A cell of twice the area moves HSE06's energy of charge −3 by +0.39 eV, so the values aren't converged to better than that.", "HSE06": 0.38, "HISS": 0.41, "TASK": 0.06, "r²SCAN": 0.23}], "agreement": {"margin": 0.05, "HISS against HSE06": {"on_each_member's_sign": {"agree": 3, "disagree": 0}, "on_each_pair's_order": {"agree": 2, "disagree": 0, "too_close_to_tell": 1}, "mean_difference": 0.03, "mean_absolute_difference_as_percent_of_the_mean_size": 4.3, "mean_absolute_difference_in_changes_between_members_as_percent_of_their_mean_size": 7.8}, "TASK against HSE06": {"on_each_member's_sign": {"agree": 3, "disagree": 0}, "on_each_pair's_order": {"agree": 3, "disagree": 0}, "mean_difference": -0.223, "mean_absolute_difference_as_percent_of_the_mean_size": 31.9, "mean_absolute_difference_in_changes_between_members_as_percent_of_their_mean_size": 33.3}, "r²SCAN against HSE06": {"on_each_member's_sign": {"agree": 3, "disagree": 0}, "on_each_pair's_order": {"agree": 3, "disagree": 0}, "mean_difference": -0.23, "mean_absolute_difference_as_percent_of_the_mean_size": 32.9, "mean_absolute_difference_in_changes_between_members_as_percent_of_their_mean_size": 23.5}}}, {"quantity": "the formation energy of charge +3, in eV, with atoms exchanged with their elements and the Fermi level at the valence edge of GaAs", "methods_and_checks": ["Plane-wave PAW DFT, with waves that fade out about a cutoff of 510 eV and end at 561, the one k-point (¼, ¼, ¼) and 0.01 eV of Gaussian smearing. The meta-GGA r²SCAN and the screened hybrid HSE06 each relaxed all the atoms, at a fixed lattice. Each cell is a periodic stack of 200 to 350 atoms or so, and a charge's images are corrected for in a model of layered dielectrics. Each charge has the lowest form that a search found near that site with the charge kept at the defect. Where a level lies outside the stack's gap, one of its charges is only metastable, and may lie several eV over a form that gives its carrier to the bands. A layer's band edges are calculated apart, in the same functional on a k-mesh, and lined up by the potential at its inner atoms. They are the bulk material's, and lack a thin layer's confinement, though a monolayer's are those of the lone sheet. A crystal's have r²SCAN's shift from spin–orbit coupling, which nothing else has, and a glass's lie in the tails of its bands. Against 10 measured levels of dangling bonds at Si and SiC under SiO₂, HSE06 was 0.58 eV off on average (28% of the gap). That failed our check, as it did no better between like cases than predicting no change. On Si its +1/0 levels were on average 0.31 eV too low (28%), and its 0/−1 levels 0.13 eV too high (12%). On SiC those of a C adatom over a second-layer C, which may not be the measured centre, were 2.01 eV too high (62%). Against 46 measured levels of main-group defects in bulk crystals, placed in the middle of such stacks' channels, HSE06 gave a value for 43, and was 0.13 eV off on average (7% of the gap). That missed our marks, but beat predicting no change between like cases. Against 24 measured levels of transition metals placed likewise, HSE06 was 0.18 eV off on average (13% of the gap). That passed our check. Against 9 measured levels in insulators, which are less surely assigned, HSE06 gave a value for 7, and was 0.54 eV off on average (8% of the insulator's calculated gap), mostly too low. That missed our marks, but beat predicting no change between like cases. Against 36 measured valence offsets at insulators, HSE06 was 0.73 eV off on average (36% of their size), mostly too low. That missed our marks, but beat predicting no change between like cases. HSE06's isotropic hyperfine couplings were a median of 22% from 9 measured ones. That missed our marks, but beat predicting no change between like cases."], "members": [{"member": "7.6 Å into the GaAs from interface 1, the upper cation-terminated (001) face of GaAs under HfO₂ (at As41, which was bonded to four Ga)", "note": "In HSE06's charge −3 a neighbouring Ga has moved into the vacant site and left its own, which makes another defect. So a level between such a charge and another joins two different defects. In HSE06 these atoms have left their sites in the clean stack, by up to 1.5 Å: in charge −2, Ga50. The energies and levels of such a charge include that rearrangement. In charge −2 the atoms ended in different forms in HSE06 and r²SCAN, so part of their difference is one of structure.", "HSE06": 3.33, "HISS": 3.17, "r²SCAN": 4.0}, {"member": "4.7 Å into the GaAs from interface 1, the upper cation-terminated (001) face of GaAs under HfO₂ (at As58, which was bonded to four Ga)", "note": "In HSE06's charge −2 and −3 a neighbouring Ga has moved into the vacant site and left its own, which makes another defect. So a level between such a charge and another joins two different defects. In charge −2 the atoms ended in different forms in HSE06 and r²SCAN, so part of their difference is one of structure. A cell of twice the area moves HSE06's energy of charge −1 by +0.27 eV and −2 by +0.19 eV, so the values aren't converged to better than that.", "HSE06": 3.32, "HISS": 3.16, "r²SCAN": 3.98}, {"member": "1.8 Å into the GaAs from interface 1, the upper cation-terminated (001) face of GaAs under HfO₂ (at As73, which was bonded to four Ga)", "note": "In HSE06's charge −2, −3 and −4 a neighbouring Ga has moved into the vacant site and left its own, which makes another defect. So a level between such a charge and another joins two different defects. A cell of twice the area moves HSE06's energy of charge −3 by +0.39 eV, so the values aren't converged to better than that.", "HSE06": 1.97, "HISS": 1.68, "r²SCAN": 2.68}], "agreement": {"margin": 0.05, "all methods": {"on_each_member's_sign": {"agree": 3, "disagree": 0}, "on_each_pair's_order": {"agree": 2, "disagree": 0, "too_close_to_tell": 1}}, "HISS against HSE06": {"on_each_member's_sign": {"agree": 3, "disagree": 0}, "on_each_pair's_order": {"agree": 2, "disagree": 0, "too_close_to_tell": 1}, "mean_difference": -0.203, "mean_absolute_difference_as_percent_of_the_mean_size": 7.1, "mean_absolute_difference_in_changes_between_members_as_percent_of_their_mean_size": 9.6}, "r²SCAN against HSE06": {"on_each_member's_sign": {"agree": 3, "disagree": 0}, "on_each_pair's_order": {"agree": 2, "disagree": 0, "too_close_to_tell": 1}, "mean_difference": 0.68, "mean_absolute_difference_as_percent_of_the_mean_size": 23.7, "mean_absolute_difference_in_changes_between_members_as_percent_of_their_mean_size": 3.7}}}, {"quantity": "the formation energy of charge +2, in eV, with atoms exchanged with their elements and the Fermi level at the valence edge of GaAs", "methods_and_checks": ["Plane-wave PAW DFT, with waves that fade out about a cutoff of 510 eV and end at 561, the one k-point (¼, ¼, ¼) and 0.01 eV of Gaussian smearing. The meta-GGA r²SCAN and the screened hybrid HSE06 each relaxed all the atoms, at a fixed lattice. Each cell is a periodic stack of 200 to 350 atoms or so, and a charge's images are corrected for in a model of layered dielectrics. Each charge has the lowest form that a search found near that site with the charge kept at the defect. Where a level lies outside the stack's gap, one of its charges is only metastable, and may lie several eV over a form that gives its carrier to the bands. A layer's band edges are calculated apart, in the same functional on a k-mesh, and lined up by the potential at its inner atoms. They are the bulk material's, and lack a thin layer's confinement, though a monolayer's are those of the lone sheet. A crystal's have r²SCAN's shift from spin–orbit coupling, which nothing else has, and a glass's lie in the tails of its bands. Against 10 measured levels of dangling bonds at Si and SiC under SiO₂, HSE06 was 0.58 eV off on average (28% of the gap). That failed our check, as it did no better between like cases than predicting no change. On Si its +1/0 levels were on average 0.31 eV too low (28%), and its 0/−1 levels 0.13 eV too high (12%). On SiC those of a C adatom over a second-layer C, which may not be the measured centre, were 2.01 eV too high (62%). Against 46 measured levels of main-group defects in bulk crystals, placed in the middle of such stacks' channels, HSE06 gave a value for 43, and was 0.13 eV off on average (7% of the gap). That missed our marks, but beat predicting no change between like cases. Against 24 measured levels of transition metals placed likewise, HSE06 was 0.18 eV off on average (13% of the gap). That passed our check. Against 9 measured levels in insulators, which are less surely assigned, HSE06 gave a value for 7, and was 0.54 eV off on average (8% of the insulator's calculated gap), mostly too low. That missed our marks, but beat predicting no change between like cases. Against 36 measured valence offsets at insulators, HSE06 was 0.73 eV off on average (36% of their size), mostly too low. That missed our marks, but beat predicting no change between like cases. HSE06's isotropic hyperfine couplings were a median of 22% from 9 measured ones. That missed our marks, but beat predicting no change between like cases."], "members": [{"member": "7.6 Å into the GaAs from interface 1, the upper cation-terminated (001) face of GaAs under HfO₂ (at As41, which was bonded to four Ga)", "note": "In HSE06's charge −3 a neighbouring Ga has moved into the vacant site and left its own, which makes another defect. So a level between such a charge and another joins two different defects. In HSE06 these atoms have left their sites in the clean stack, by up to 1.5 Å: in charge −2, Ga50. The energies and levels of such a charge include that rearrangement. In charge −2 the atoms ended in different forms in HSE06 and r²SCAN, so part of their difference is one of structure.", "HSE06": 3.32, "HISS": 3.35, "r²SCAN": 3.75}, {"member": "4.7 Å into the GaAs from interface 1, the upper cation-terminated (001) face of GaAs under HfO₂ (at As58, which was bonded to four Ga)", "note": "In HSE06's charge −2 and −3 a neighbouring Ga has moved into the vacant site and left its own, which makes another defect. So a level between such a charge and another joins two different defects. In charge −2 the atoms ended in different forms in HSE06 and r²SCAN, so part of their difference is one of structure. A cell of twice the area moves HSE06's energy of charge −1 by +0.27 eV and −2 by +0.19 eV, so the values aren't converged to better than that.", "HSE06": 3.3, "HISS": 3.31, "r²SCAN": 3.71}, {"member": "1.8 Å into the GaAs from interface 1, the upper cation-terminated (001) face of GaAs under HfO₂ (at As73, which was bonded to four Ga)", "note": "In HSE06's charge −2, −3 and −4 a neighbouring Ga has moved into the vacant site and left its own, which makes another defect. So a level between such a charge and another joins two different defects. A cell of twice the area moves HSE06's energy of charge −3 by +0.39 eV, so the values aren't converged to better than that.", "HSE06": 2.32, "HISS": 2.22, "r²SCAN": 2.79}], "agreement": {"margin": 0.05, "all methods": {"on_each_member's_sign": {"agree": 3, "disagree": 0}, "on_each_pair's_order": {"agree": 2, "disagree": 0, "too_close_to_tell": 1}}, "HISS against HSE06": {"on_each_member's_sign": {"agree": 3, "disagree": 0}, "on_each_pair's_order": {"agree": 2, "disagree": 0, "too_close_to_tell": 1}, "mean_difference": -0.02, "mean_absolute_difference_as_percent_of_the_mean_size": 1.6, "mean_absolute_difference_in_changes_between_members_as_percent_of_their_mean_size": 13.0}, "r²SCAN against HSE06": {"on_each_member's_sign": {"agree": 3, "disagree": 0}, "on_each_pair's_order": {"agree": 2, "disagree": 0, "too_close_to_tell": 1}, "mean_difference": 0.437, "mean_absolute_difference_as_percent_of_the_mean_size": 14.7, "mean_absolute_difference_in_changes_between_members_as_percent_of_their_mean_size": 6.0}}}, {"quantity": "the formation energy of charge +1, in eV, with atoms exchanged with their elements and the Fermi level at the valence edge of GaAs", "methods_and_checks": ["Plane-wave PAW DFT, with waves that fade out about a cutoff of 510 eV and end at 561, the one k-point (¼, ¼, ¼) and 0.01 eV of Gaussian smearing. The meta-GGA r²SCAN and the screened hybrid HSE06 each relaxed all the atoms, at a fixed lattice. Each cell is a periodic stack of 200 to 350 atoms or so, and a charge's images are corrected for in a model of layered dielectrics. Each charge has the lowest form that a search found near that site with the charge kept at the defect. Where a level lies outside the stack's gap, one of its charges is only metastable, and may lie several eV over a form that gives its carrier to the bands. A layer's band edges are calculated apart, in the same functional on a k-mesh, and lined up by the potential at its inner atoms. They are the bulk material's, and lack a thin layer's confinement, though a monolayer's are those of the lone sheet. A crystal's have r²SCAN's shift from spin–orbit coupling, which nothing else has, and a glass's lie in the tails of its bands. Against 10 measured levels of dangling bonds at Si and SiC under SiO₂, HSE06 was 0.58 eV off on average (28% of the gap). That failed our check, as it did no better between like cases than predicting no change. On Si its +1/0 levels were on average 0.31 eV too low (28%), and its 0/−1 levels 0.13 eV too high (12%). On SiC those of a C adatom over a second-layer C, which may not be the measured centre, were 2.01 eV too high (62%). Against 46 measured levels of main-group defects in bulk crystals, placed in the middle of such stacks' channels, HSE06 gave a value for 43, and was 0.13 eV off on average (7% of the gap). That missed our marks, but beat predicting no change between like cases. Against 24 measured levels of transition metals placed likewise, HSE06 was 0.18 eV off on average (13% of the gap). That passed our check. Against 9 measured levels in insulators, which are less surely assigned, HSE06 gave a value for 7, and was 0.54 eV off on average (8% of the insulator's calculated gap), mostly too low. That missed our marks, but beat predicting no change between like cases. Against 36 measured valence offsets at insulators, HSE06 was 0.73 eV off on average (36% of their size), mostly too low. That missed our marks, but beat predicting no change between like cases. HSE06's isotropic hyperfine couplings were a median of 22% from 9 measured ones. That missed our marks, but beat predicting no change between like cases."], "members": [{"member": "7.6 Å into the GaAs from interface 1, the upper cation-terminated (001) face of GaAs under HfO₂ (at As41, which was bonded to four Ga)", "note": "In HSE06's charge −3 a neighbouring Ga has moved into the vacant site and left its own, which makes another defect. So a level between such a charge and another joins two different defects. In HSE06 these atoms have left their sites in the clean stack, by up to 1.5 Å: in charge −2, Ga50. The energies and levels of such a charge include that rearrangement. In charge −2 the atoms ended in different forms in HSE06 and r²SCAN, so part of their difference is one of structure.", "HSE06": 2.87, "HISS": 3.19, "r²SCAN": 3.14}, {"member": "4.7 Å into the GaAs from interface 1, the upper cation-terminated (001) face of GaAs under HfO₂ (at As58, which was bonded to four Ga)", "note": "In HSE06's charge −2 and −3 a neighbouring Ga has moved into the vacant site and left its own, which makes another defect. So a level between such a charge and another joins two different defects. In charge −2 the atoms ended in different forms in HSE06 and r²SCAN, so part of their difference is one of structure. A cell of twice the area moves HSE06's energy of charge −1 by +0.27 eV and −2 by +0.19 eV, so the values aren't converged to better than that.", "HSE06": 2.95, "HISS": 3.25, "r²SCAN": 3.21}, {"member": "1.8 Å into the GaAs from interface 1, the upper cation-terminated (001) face of GaAs under HfO₂ (at As73, which was bonded to four Ga)", "note": "In HSE06's charge −2, −3 and −4 a neighbouring Ga has moved into the vacant site and left its own, which makes another defect. So a level between such a charge and another joins two different defects. A cell of twice the area moves HSE06's energy of charge −3 by +0.39 eV, so the values aren't converged to better than that.", "HSE06": 2.08, "HISS": 2.29, "r²SCAN": 2.39}], "agreement": {"margin": 0.05, "all methods": {"on_each_member's_sign": {"agree": 3, "disagree": 0}, "on_each_pair's_order": {"agree": 3, "disagree": 0}}, "HISS against HSE06": {"on_each_member's_sign": {"agree": 3, "disagree": 0}, "on_each_pair's_order": {"agree": 3, "disagree": 0}, "mean_difference": 0.277, "mean_absolute_difference_as_percent_of_the_mean_size": 10.5, "mean_absolute_difference_in_changes_between_members_as_percent_of_their_mean_size": 12.6}, "r²SCAN against HSE06": {"on_each_member's_sign": {"agree": 3, "disagree": 0}, "on_each_pair's_order": {"agree": 3, "disagree": 0}, "mean_difference": 0.28, "mean_absolute_difference_as_percent_of_the_mean_size": 10.6, "mean_absolute_difference_in_changes_between_members_as_percent_of_their_mean_size": 5.7}}}, {"quantity": "the formation energy of charge 0, in eV, with atoms exchanged with their elements", "methods_and_checks": ["Plane-wave PAW DFT, with waves that fade out about a cutoff of 510 eV and end at 561, the one k-point (¼, ¼, ¼) and 0.01 eV of Gaussian smearing. The meta-GGA r²SCAN and the screened hybrid HSE06 each relaxed all the atoms, at a fixed lattice. Each cell is a periodic stack of 200 to 350 atoms or so, and a charge's images are corrected for in a model of layered dielectrics. Each charge has the lowest form that a search found near that site with the charge kept at the defect. Where a level lies outside the stack's gap, one of its charges is only metastable, and may lie several eV over a form that gives its carrier to the bands. A layer's band edges are calculated apart, in the same functional on a k-mesh, and lined up by the potential at its inner atoms. They are the bulk material's, and lack a thin layer's confinement, though a monolayer's are those of the lone sheet. A crystal's have r²SCAN's shift from spin–orbit coupling, which nothing else has, and a glass's lie in the tails of its bands. Against 10 measured levels of dangling bonds at Si and SiC under SiO₂, HSE06 was 0.58 eV off on average (28% of the gap). That failed our check, as it did no better between like cases than predicting no change. On Si its +1/0 levels were on average 0.31 eV too low (28%), and its 0/−1 levels 0.13 eV too high (12%). On SiC those of a C adatom over a second-layer C, which may not be the measured centre, were 2.01 eV too high (62%). Against 46 measured levels of main-group defects in bulk crystals, placed in the middle of such stacks' channels, HSE06 gave a value for 43, and was 0.13 eV off on average (7% of the gap). That missed our marks, but beat predicting no change between like cases. Against 24 measured levels of transition metals placed likewise, HSE06 was 0.18 eV off on average (13% of the gap). That passed our check. Against 9 measured levels in insulators, which are less surely assigned, HSE06 gave a value for 7, and was 0.54 eV off on average (8% of the insulator's calculated gap), mostly too low. That missed our marks, but beat predicting no change between like cases. Against 36 measured valence offsets at insulators, HSE06 was 0.73 eV off on average (36% of their size), mostly too low. That missed our marks, but beat predicting no change between like cases. HSE06's isotropic hyperfine couplings were a median of 22% from 9 measured ones. That missed our marks, but beat predicting no change between like cases."], "members": [{"member": "7.6 Å into the GaAs from interface 1, the upper cation-terminated (001) face of GaAs under HfO₂ (at As41, which was bonded to four Ga)", "note": "In HSE06's charge −3 a neighbouring Ga has moved into the vacant site and left its own, which makes another defect. So a level between such a charge and another joins two different defects. In HSE06 these atoms have left their sites in the clean stack, by up to 1.5 Å: in charge −2, Ga50. The energies and levels of such a charge include that rearrangement. In charge −2 the atoms ended in different forms in HSE06 and r²SCAN, so part of their difference is one of structure.", "HSE06": 3.55, "HISS": 4.12, "r²SCAN": 3.55}, {"member": "4.7 Å into the GaAs from interface 1, the upper cation-terminated (001) face of GaAs under HfO₂ (at As58, which was bonded to four Ga)", "note": "In HSE06's charge −2 and −3 a neighbouring Ga has moved into the vacant site and left its own, which makes another defect. So a level between such a charge and another joins two different defects. In charge −2 the atoms ended in different forms in HSE06 and r²SCAN, so part of their difference is one of structure. A cell of twice the area moves HSE06's energy of charge −1 by +0.27 eV and −2 by +0.19 eV, so the values aren't converged to better than that.", "HSE06": 3.65, "HISS": 4.21, "r²SCAN": 3.66}, {"member": "1.8 Å into the GaAs from interface 1, the upper cation-terminated (001) face of GaAs under HfO₂ (at As73, which was bonded to four Ga)", "note": "In HSE06's charge −2, −3 and −4 a neighbouring Ga has moved into the vacant site and left its own, which makes another defect. So a level between such a charge and another joins two different defects. A cell of twice the area moves HSE06's energy of charge −3 by +0.39 eV, so the values aren't converged to better than that.", "HSE06": 2.93, "HISS": 3.46, "r²SCAN": 2.97}], "agreement": {"margin": 0.05, "all methods": {"on_each_member's_sign": {"agree": 3, "disagree": 0}, "on_each_pair's_order": {"agree": 3, "disagree": 0}}, "HISS against HSE06": {"on_each_member's_sign": {"agree": 3, "disagree": 0}, "on_each_pair's_order": {"agree": 3, "disagree": 0}, "mean_difference": 0.553, "mean_absolute_difference_as_percent_of_the_mean_size": 16.4, "mean_absolute_difference_in_changes_between_members_as_percent_of_their_mean_size": 5.6}, "r²SCAN against HSE06": {"on_each_member's_sign": {"agree": 3, "disagree": 0}, "on_each_pair's_order": {"agree": 3, "disagree": 0}, "mean_difference": 0.0167, "mean_absolute_difference_as_percent_of_the_mean_size": 0.5, "mean_absolute_difference_in_changes_between_members_as_percent_of_their_mean_size": 5.6}}}, {"quantity": "the formation energy of charge −1, in eV, with atoms exchanged with their elements and the Fermi level at the valence edge of GaAs", "methods_and_checks": ["Plane-wave PAW DFT, with waves that fade out about a cutoff of 510 eV and end at 561, the one k-point (¼, ¼, ¼) and 0.01 eV of Gaussian smearing. The meta-GGA r²SCAN and the screened hybrid HSE06 each relaxed all the atoms, at a fixed lattice. Each cell is a periodic stack of 200 to 350 atoms or so, and a charge's images are corrected for in a model of layered dielectrics. Each charge has the lowest form that a search found near that site with the charge kept at the defect. Where a level lies outside the stack's gap, one of its charges is only metastable, and may lie several eV over a form that gives its carrier to the bands. A layer's band edges are calculated apart, in the same functional on a k-mesh, and lined up by the potential at its inner atoms. They are the bulk material's, and lack a thin layer's confinement, though a monolayer's are those of the lone sheet. A crystal's have r²SCAN's shift from spin–orbit coupling, which nothing else has, and a glass's lie in the tails of its bands. Against 10 measured levels of dangling bonds at Si and SiC under SiO₂, HSE06 was 0.58 eV off on average (28% of the gap). That failed our check, as it did no better between like cases than predicting no change. On Si its +1/0 levels were on average 0.31 eV too low (28%), and its 0/−1 levels 0.13 eV too high (12%). On SiC those of a C adatom over a second-layer C, which may not be the measured centre, were 2.01 eV too high (62%). Against 46 measured levels of main-group defects in bulk crystals, placed in the middle of such stacks' channels, HSE06 gave a value for 43, and was 0.13 eV off on average (7% of the gap). That missed our marks, but beat predicting no change between like cases. Against 24 measured levels of transition metals placed likewise, HSE06 was 0.18 eV off on average (13% of the gap). That passed our check. Against 9 measured levels in insulators, which are less surely assigned, HSE06 gave a value for 7, and was 0.54 eV off on average (8% of the insulator's calculated gap), mostly too low. That missed our marks, but beat predicting no change between like cases. Against 36 measured valence offsets at insulators, HSE06 was 0.73 eV off on average (36% of their size), mostly too low. That missed our marks, but beat predicting no change between like cases. HSE06's isotropic hyperfine couplings were a median of 22% from 9 measured ones. That missed our marks, but beat predicting no change between like cases."], "members": [{"member": "7.6 Å into the GaAs from interface 1, the upper cation-terminated (001) face of GaAs under HfO₂ (at As41, which was bonded to four Ga)", "note": "In HSE06's charge −3 a neighbouring Ga has moved into the vacant site and left its own, which makes another defect. So a level between such a charge and another joins two different defects. In HSE06 these atoms have left their sites in the clean stack, by up to 1.5 Å: in charge −2, Ga50. The energies and levels of such a charge include that rearrangement. In charge −2 the atoms ended in different forms in HSE06 and r²SCAN, so part of their difference is one of structure.", "HSE06": 4.08, "HISS": 4.99, "r²SCAN": 3.9}, {"member": "4.7 Å into the GaAs from interface 1, the upper cation-terminated (001) face of GaAs under HfO₂ (at As58, which was bonded to four Ga)", "note": "In HSE06's charge −2 and −3 a neighbouring Ga has moved into the vacant site and left its own, which makes another defect. So a level between such a charge and another joins two different defects. In charge −2 the atoms ended in different forms in HSE06 and r²SCAN, so part of their difference is one of structure. A cell of twice the area moves HSE06's energy of charge −1 by +0.27 eV and −2 by +0.19 eV, so the values aren't converged to better than that.", "HSE06": 4.33, "HISS": 5.15, "r²SCAN": 4.11}, {"member": "1.8 Å into the GaAs from interface 1, the upper cation-terminated (001) face of GaAs under HfO₂ (at As73, which was bonded to four Ga)", "note": "In HSE06's charge −2, −3 and −4 a neighbouring Ga has moved into the vacant site and left its own, which makes another defect. So a level between such a charge and another joins two different defects. A cell of twice the area moves HSE06's energy of charge −3 by +0.39 eV, so the values aren't converged to better than that.", "HSE06": 3.98, "HISS": 4.78, "r²SCAN": 3.8}], "agreement": {"margin": 0.05, "all methods": {"on_each_member's_sign": {"agree": 3, "disagree": 0}, "on_each_pair's_order": {"agree": 3, "disagree": 0}}, "HISS against HSE06": {"on_each_member's_sign": {"agree": 3, "disagree": 0}, "on_each_pair's_order": {"agree": 3, "disagree": 0}, "mean_difference": 0.843, "mean_absolute_difference_as_percent_of_the_mean_size": 20.4, "mean_absolute_difference_in_changes_between_members_as_percent_of_their_mean_size": 31.4}, "r²SCAN against HSE06": {"on_each_member's_sign": {"agree": 3, "disagree": 0}, "on_each_pair's_order": {"agree": 3, "disagree": 0}, "mean_difference": -0.193, "mean_absolute_difference_as_percent_of_the_mean_size": 4.7, "mean_absolute_difference_in_changes_between_members_as_percent_of_their_mean_size": 11.4}}}, {"quantity": "the formation energy of charge −2, in eV, with atoms exchanged with their elements and the Fermi level at the valence edge of GaAs", "methods_and_checks": ["Plane-wave PAW DFT, with waves that fade out about a cutoff of 510 eV and end at 561, the one k-point (¼, ¼, ¼) and 0.01 eV of Gaussian smearing. The meta-GGA r²SCAN and the screened hybrid HSE06 each relaxed all the atoms, at a fixed lattice. Each cell is a periodic stack of 200 to 350 atoms or so, and a charge's images are corrected for in a model of layered dielectrics. Each charge has the lowest form that a search found near that site with the charge kept at the defect. Where a level lies outside the stack's gap, one of its charges is only metastable, and may lie several eV over a form that gives its carrier to the bands. A layer's band edges are calculated apart, in the same functional on a k-mesh, and lined up by the potential at its inner atoms. They are the bulk material's, and lack a thin layer's confinement, though a monolayer's are those of the lone sheet. A crystal's have r²SCAN's shift from spin–orbit coupling, which nothing else has, and a glass's lie in the tails of its bands. Against 10 measured levels of dangling bonds at Si and SiC under SiO₂, HSE06 was 0.58 eV off on average (28% of the gap). That failed our check, as it did no better between like cases than predicting no change. On Si its +1/0 levels were on average 0.31 eV too low (28%), and its 0/−1 levels 0.13 eV too high (12%). On SiC those of a C adatom over a second-layer C, which may not be the measured centre, were 2.01 eV too high (62%). Against 46 measured levels of main-group defects in bulk crystals, placed in the middle of such stacks' channels, HSE06 gave a value for 43, and was 0.13 eV off on average (7% of the gap). That missed our marks, but beat predicting no change between like cases. Against 24 measured levels of transition metals placed likewise, HSE06 was 0.18 eV off on average (13% of the gap). That passed our check. Against 9 measured levels in insulators, which are less surely assigned, HSE06 gave a value for 7, and was 0.54 eV off on average (8% of the insulator's calculated gap), mostly too low. That missed our marks, but beat predicting no change between like cases. Against 36 measured valence offsets at insulators, HSE06 was 0.73 eV off on average (36% of their size), mostly too low. That missed our marks, but beat predicting no change between like cases. HSE06's isotropic hyperfine couplings were a median of 22% from 9 measured ones. That missed our marks, but beat predicting no change between like cases."], "members": [{"member": "7.6 Å into the GaAs from interface 1, the upper cation-terminated (001) face of GaAs under HfO₂ (at As41, which was bonded to four Ga)", "note": "In HSE06's charge −3 a neighbouring Ga has moved into the vacant site and left its own, which makes another defect. So a level between such a charge and another joins two different defects. In HSE06 these atoms have left their sites in the clean stack, by up to 1.5 Å: in charge −2, Ga50. The energies and levels of such a charge include that rearrangement. In charge −2 the atoms ended in different forms in HSE06 and r²SCAN, so part of their difference is one of structure.", "HSE06": 5.51, "HISS": 6.63, "r²SCAN": 4.95}, {"member": "4.7 Å into the GaAs from interface 1, the upper cation-terminated (001) face of GaAs under HfO₂ (at As58, which was bonded to four Ga)", "note": "In HSE06's charge −2 and −3 a neighbouring Ga has moved into the vacant site and left its own, which makes another defect. So a level between such a charge and another joins two different defects. In charge −2 the atoms ended in different forms in HSE06 and r²SCAN, so part of their difference is one of structure. A cell of twice the area moves HSE06's energy of charge −1 by +0.27 eV and −2 by +0.19 eV, so the values aren't converged to better than that.", "HSE06": 5.58, "HISS": 6.65, "r²SCAN": 5.0}, {"member": "1.8 Å into the GaAs from interface 1, the upper cation-terminated (001) face of GaAs under HfO₂ (at As73, which was bonded to four Ga)", "note": "In HSE06's charge −2, −3 and −4 a neighbouring Ga has moved into the vacant site and left its own, which makes another defect. So a level between such a charge and another joins two different defects. A cell of twice the area moves HSE06's energy of charge −3 by +0.39 eV, so the values aren't converged to better than that.", "HSE06": 5.7, "HISS": 6.65, "r²SCAN": 5.09}], "agreement": {"margin": 0.05, "all methods": {"on_each_member's_sign": {"agree": 3, "disagree": 0}, "on_each_pair's_order": {"agree": 0, "disagree": 0, "too_close_to_tell": 3}}, "HISS against HSE06": {"on_each_member's_sign": {"agree": 3, "disagree": 0}, "on_each_pair's_order": {"agree": 0, "disagree": 0, "too_close_to_tell": 3}, "mean_absolute_difference_as_percent_of_the_mean_size": 18.7, "mean_absolute_difference_in_changes_between_members_as_percent_of_their_mean_size": 89.5}, "r²SCAN against HSE06": {"on_each_member's_sign": {"agree": 3, "disagree": 0}, "on_each_pair's_order": {"agree": 2, "disagree": 0, "too_close_to_tell": 1}, "mean_difference": -0.583, "mean_absolute_difference_as_percent_of_the_mean_size": 10.4, "mean_absolute_difference_in_changes_between_members_as_percent_of_their_mean_size": 26.3}}}, {"quantity": "the formation energy of charge −3, in eV, with atoms exchanged with their elements and the Fermi level at the valence edge of GaAs", "methods_and_checks": ["Plane-wave PAW DFT, with waves that fade out about a cutoff of 510 eV and end at 561, the one k-point (¼, ¼, ¼) and 0.01 eV of Gaussian smearing. The meta-GGA r²SCAN and the screened hybrid HSE06 each relaxed all the atoms, at a fixed lattice. Each cell is a periodic stack of 200 to 350 atoms or so, and a charge's images are corrected for in a model of layered dielectrics. Each charge has the lowest form that a search found near that site with the charge kept at the defect. Where a level lies outside the stack's gap, one of its charges is only metastable, and may lie several eV over a form that gives its carrier to the bands. A layer's band edges are calculated apart, in the same functional on a k-mesh, and lined up by the potential at its inner atoms. They are the bulk material's, and lack a thin layer's confinement, though a monolayer's are those of the lone sheet. A crystal's have r²SCAN's shift from spin–orbit coupling, which nothing else has, and a glass's lie in the tails of its bands. Against 10 measured levels of dangling bonds at Si and SiC under SiO₂, HSE06 was 0.58 eV off on average (28% of the gap). That failed our check, as it did no better between like cases than predicting no change. On Si its +1/0 levels were on average 0.31 eV too low (28%), and its 0/−1 levels 0.13 eV too high (12%). On SiC those of a C adatom over a second-layer C, which may not be the measured centre, were 2.01 eV too high (62%). Against 46 measured levels of main-group defects in bulk crystals, placed in the middle of such stacks' channels, HSE06 gave a value for 43, and was 0.13 eV off on average (7% of the gap). That missed our marks, but beat predicting no change between like cases. Against 24 measured levels of transition metals placed likewise, HSE06 was 0.18 eV off on average (13% of the gap). That passed our check. Against 9 measured levels in insulators, which are less surely assigned, HSE06 gave a value for 7, and was 0.54 eV off on average (8% of the insulator's calculated gap), mostly too low. That missed our marks, but beat predicting no change between like cases. Against 36 measured valence offsets at insulators, HSE06 was 0.73 eV off on average (36% of their size), mostly too low. That missed our marks, but beat predicting no change between like cases. HSE06's isotropic hyperfine couplings were a median of 22% from 9 measured ones. That missed our marks, but beat predicting no change between like cases."], "members": [{"member": "7.6 Å into the GaAs from interface 1, the upper cation-terminated (001) face of GaAs under HfO₂ (at As41, which was bonded to four Ga)", "note": "In HSE06's charge −3 a neighbouring Ga has moved into the vacant site and left its own, which makes another defect. So a level between such a charge and another joins two different defects. In HSE06 these atoms have left their sites in the clean stack, by up to 1.5 Å: in charge −2, Ga50. The energies and levels of such a charge include that rearrangement. In charge −2 the atoms ended in different forms in HSE06 and r²SCAN, so part of their difference is one of structure.", "HSE06": 6.4, "HISS": 7.54, "r²SCAN": 5.58}, {"member": "4.7 Å into the GaAs from interface 1, the upper cation-terminated (001) face of GaAs under HfO₂ (at As58, which was bonded to four Ga)", "note": "In HSE06's charge −2 and −3 a neighbouring Ga has moved into the vacant site and left its own, which makes another defect. So a level between such a charge and another joins two different defects. In charge −2 the atoms ended in different forms in HSE06 and r²SCAN, so part of their difference is one of structure. A cell of twice the area moves HSE06's energy of charge −1 by +0.27 eV and −2 by +0.19 eV, so the values aren't converged to better than that.", "HSE06": 6.42, "HISS": 7.53, "r²SCAN": 5.56}, {"member": "1.8 Å into the GaAs from interface 1, the upper cation-terminated (001) face of GaAs under HfO₂ (at As73, which was bonded to four Ga)", "note": "In HSE06's charge −2, −3 and −4 a neighbouring Ga has moved into the vacant site and left its own, which makes another defect. So a level between such a charge and another joins two different defects. A cell of twice the area moves HSE06's energy of charge −3 by +0.39 eV, so the values aren't converged to better than that.", "HSE06": 6.08, "HISS": 7.06, "r²SCAN": 5.32}], "agreement": {"margin": 0.05, "all methods": {"on_each_member's_sign": {"agree": 3, "disagree": 0}, "on_each_pair's_order": {"agree": 2, "disagree": 0, "too_close_to_tell": 1}}, "HISS against HSE06": {"on_each_member's_sign": {"agree": 3, "disagree": 0}, "on_each_pair's_order": {"agree": 2, "disagree": 0, "too_close_to_tell": 1}, "mean_difference": 1.08, "mean_absolute_difference_as_percent_of_the_mean_size": 17.1, "mean_absolute_difference_in_changes_between_members_as_percent_of_their_mean_size": 47.1}, "r²SCAN against HSE06": {"on_each_member's_sign": {"agree": 3, "disagree": 0}, "on_each_pair's_order": {"agree": 2, "disagree": 0, "too_close_to_tell": 1}, "mean_difference": -0.813, "mean_absolute_difference_as_percent_of_the_mean_size": 12.9, "mean_absolute_difference_in_changes_between_members_as_percent_of_their_mean_size": 29.4}}}]}